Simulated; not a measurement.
{"material": "amorphous SiO₂/largely crystalline HfO₂ with an oxide layer of 75% Ba and 25% Ta", "family": "dipole layers between amorphous silica and largely crystalline hafnia", "design": {"dopant": "Ta", "codopant": "Ba", "share": 75}, "added_cations_1e14_per_cm2": {"Ba": 5.44, "Ta": 1.81}, "method": "Learned potentials made this structure. NEP89 quenched the two films, and PET-MAD relaxed them, and then, with every mass set to 25 u, melted the middle of the stack at 5000 K, held it at 3200 K for 4.5 ps, cooled it to 1400 K in 9 ps and then to 100 K, and relaxed it. r²SCAN at 500 eV (PAW, Γ point, dipole correction) then relaxed it for up to 12 steps, towards 0.12 eV/Å. Atoms tagged 0 stayed where the potentials put them, and those tagged 2 moved as one body. The undoped stacks' and crystalline oxides' values were calculated beforehand in the DFT code, with the same PAW files. A threshold shift is the vacuum step of a blank, which is the same stack with a layer of HfO₂, less this stack's.", "check_against_measurements": "This method missed its check: for six elements, differences between mean shifts were 0.32 V off, where 0.25 was allowed and predicting no change gives 0.44. That supports a large change's direction, and not its size. The other quantities are unchecked. No measured shift was compared for Ba.", "limits": "There is no silicon channel, gate metal or fixed charge, and the layer was put at the interface by hand. The potentials have no explicit long-range electrostatics. PET-MAD's energies favour large dipoles more than r²SCAN's do, so it probably exaggerates differences between layers. The slab's free faces can set its gap. The melt's height is fixed by an assumed volume for each oxide, which the added thickness mostly repeats.", "note": "This is one small glass. Its step scatters from glass to glass by 0.6 to 1.2 V, depending on the layer, so only the mean of many is a prediction. A state's shares are as the DFT code divides it among the atoms, and another division would give other shares.", "zero_of_the_shifts": "The blank only adds HfO₂ to HfO₂, which should shift nothing, yet its vacuum step lies 0.26 ± 0.05 V from that of the stack with no layer, for an unknown cause. So the zero of these shifts is unsure by about that much, and those from the blank were mostly more negative than the measured ones.", "threshold_shift_of_all_cells_V": {"mean": -1.09, "standard_error": 0.079, "cells": 127, "mean_from_the_stack_with_no_layer": -0.825}, "r2SCAN": {"vacuum_step_hafnia_less_silica_eV": 0.57, "slab_gap_eV": 3.694, "highest_filled_state_shares": {"O": 0.95, "Si": 0.02, "Hf": 0.01, "Ta": 0.01, "Ba": 0.02}, "lowest_empty_state_shares": {"O": 0.67, "Si": 0.3, "Hf": 0.0, "Ta": 0.01, "Ba": 0.02}, "threshold_shift_V": -1.987, "largest_force_left_eV_per_angstrom": 0.107, "dopants": {"Ba": {"effective_coordination_number": 5.64, "oxygen_bond_angstrom": 2.719, "share_of_its_oxygens_on_Si": 0.48, "share_of_its_oxygens_on_Hf": 0.48}, "Ta": {"effective_coordination_number": 4.44, "oxygen_bond_angstrom": 1.906, "share_of_its_oxygens_on_Si": 0.33, "share_of_its_oxygens_on_Hf": 0.33}}, "Si_O_Si_bridges": 43, "oxygens_on_one_Si": 10, "O_O_bonds": 0}, "structure_from_the_learned_potentials": {"cell_angstrom": [10.5, 10.5, 30.0], "elements": "O O O O O O Si O O O O O Si Si O O Si O O Si O O Si Si O O O Si O Si Si O O O O O Si O O O Si O O Si Si Si O Si Si Si Si Si O O Si Si O O O O O Si O O Si O O O O O O O Hf O Hf Hf O Hf Hf Hf O Hf O O O O O O O Hf Hf O Hf Hf O O O O Hf O O O Hf O O O O Hf O O O O O Hf O O O Hf Hf Hf O Hf O O O Hf Hf O O O O O O O O O O Hf Hf O O O Hf O Ta O O Ba O Ba Ta O O Ba O Ba O Ba O Ba O O O", "tags": "1101110100001111010000111111010101100110101000101111100111111001100000012111212122221221212121112122112121121112211121111222212211221222212111221111111111111111111", "positions_angstrom": [[2.81, 4.85, 14.233], [4.108, 4.751, 9.861], [5.738, 10.232, 6.415], [0.295, 8.641, 17.013], [9.91, 7.111, 14.922], [4.59, 2.028, 10.291], [6.43, 6.566, 7.644], [1.593, 3.135, 12.475], [1.25, 0.537, 7.528], [0.655, 1.933, 5.408], [3.642, 8.702, 6.854], [6.142, 5.999, 9.165], [9.006, 5.528, 12.001], [4.787, 6.24, 9.984], [10.049, 1.335, 9.219], [4.007, 3.798, 12.205], [0.728, 7.141, 8.044], [2.186, 1.838, 9.615], [9.621, 7.134, 5.498], [8.644, 1.46, 8.383], [10.139, 5.967, 7.802], [3.02, 0.403, 5.735], [6.134, 6.589, 12.814], [1.356, 1.751, 13.354], [7.68, 6.398, 12.375], [8.399, 2.378, 11.854], [10.145, 6.68, 11.79], [2.554, 4.419, 12.717], [0.461, 9.756, 5.303], [5.407, 9.505, 13.63], [0.999, 1.764, 8.565], [5.126, 6.623, 11.524], [2.16, 6.698, 7.392], [1.03, 7.192, 9.649], [8.695, 4.68, 10.638], [4.944, 6.432, 6.929], [1.363, 0.512, 5.912], [7.756, 2.512, 9.26], [0.018, 10.177, 15.056], [7.773, 0.113, 8.157], [3.544, 0.944, 9.697], [8.379, 9.39, 5.986], [6.299, 3.748, 11.083], [7.14, 9.61, 7.043], [4.124, 10.233, 6.793], [3.674, 7.267, 7.564], [10.253, 1.933, 13.656], [10.28, 2.947, 6.393], [1.17, 6.922, 11.236], [10.382, 10.224, 16.652], [2.601, 9.697, 12.03], [7.813, 3.3, 10.66], [2.072, 5.664, 11.731], [0.056, 8.493, 7.449], [9.87, 8.713, 5.996], [4.722, 3.561, 10.775], [1.514, 0.347, 12.451], [1.701, 8.329, 11.89], [5.718, 5.488, 13.936], [8.9, 0.128, 17.199], [7.829, 2.742, 14.433], [9.252, 5.818, 6.446], [8.962, 2.128, 6.931], [6.31, 10.47, 12.769], [8.961, 2.867, 13.335], [9.746, 4.379, 5.802], [3.961, 7.389, 9.159], [6.796, 8.162, 7.707], [7.65, 5.815, 6.851], [4.055, 0.388, 8.286], [0.745, 3.134, 7.708], [3.296, 10.166, 10.646], [5.124, 6.707, 23.167], [5.093, 4.26, 20.681], [5.08, 0.496, 19.444], [8.634, 5.758, 19.391], [5.123, 2.823, 24.64], [6.821, 8.41, 20.578], [3.373, 4.119, 24.27], [1.603, 0.474, 19.355], [1.624, 2.823, 24.643], [6.875, 9.37, 24.268], [10.374, 0.34, 22.882], [6.873, 2.869, 22.686], [6.086, 7.995, 13.603], [5.126, 8.075, 24.638], [5.123, 0.015, 24.692], [1.644, 1.736, 21.0], [3.372, 2.868, 22.685], [1.627, 5.738, 19.273], [3.374, 9.369, 24.268], [10.366, 7.078, 19.046], [6.871, 4.119, 24.27], [10.348, 3.164, 20.567], [5.088, 9.54, 20.86], [1.62, 6.969, 20.983], [3.374, 0.341, 22.878], [1.642, 4.268, 20.748], [8.622, 6.705, 23.168], [10.377, 8.12, 22.682], [1.192, 0.552, 17.258], [8.55, 1.726, 21.0], [10.374, 9.367, 24.269], [8.605, 4.264, 20.853], [3.375, 5.592, 22.881], [5.416, 5.835, 17.033], [3.427, 9.817, 18.919], [1.623, 6.705, 23.166], [6.845, 7.102, 19.066], [10.332, 4.575, 19.049], [3.382, 1.813, 18.988], [8.624, 8.074, 24.639], [8.623, 0.016, 24.697], [6.879, 3.153, 20.565], [6.72, 9.815, 18.917], [10.309, 1.843, 19.093], [10.375, 2.867, 22.688], [8.618, 0.479, 19.278], [10.375, 8.402, 20.592], [3.354, 3.169, 20.518], [8.532, 9.504, 20.737], [5.125, 1.456, 23.168], [3.375, 8.118, 22.683], [1.623, 5.265, 24.693], [5.123, 5.265, 24.695], [5.081, 5.746, 19.198], [1.624, 1.455, 23.17], [8.625, 2.824, 24.643], [6.927, 4.584, 19.037], [5.117, 1.736, 21.029], [8.62, 5.265, 24.696], [6.872, 5.591, 22.88], [1.69, 9.488, 20.8], [6.877, 8.12, 22.683], [1.623, 8.073, 24.637], [6.876, 0.343, 22.88], [1.625, 0.014, 24.696], [3.376, 8.358, 20.528], [10.373, 4.119, 24.272], [3.323, 4.526, 18.866], [5.104, 6.967, 20.974], [8.629, 6.999, 21.027], [8.626, 1.456, 23.171], [10.371, 5.591, 22.882], [4.432, 5.49, 15.388], [1.292, 5.743, 17.082], [3.65, 7.13, 15.484], [6.761, 8.231, 16.748], [9.402, 4.454, 13.138], [2.787, 9.463, 15.821], [10.32, 6.841, 16.673], [4.566, 3.607, 15.903], [6.802, 1.848, 18.965], [7.187, 3.554, 16.769], [3.373, 7.031, 19.011], [5.345, 2.113, 13.865], [2.412, 1.652, 14.533], [9.33, 9.208, 13.266], [10.373, 9.874, 19.23], [2.112, 3.081, 16.697], [5.297, 9.939, 15.181], [8.669, 6.067, 17.24], [3.784, 9.438, 13.111]]}, "structure_after_r2SCAN": {"cell_angstrom": [10.5, 10.5, 30.0], "elements": "O O O O O O Si O O O O O Si Si O O Si O O Si O O Si Si O O O Si O Si Si O O O O O Si O O O Si O O Si Si Si O Si Si Si Si Si O O Si Si O O O O O Si O O Si O O O O O O O Hf O Hf Hf O Hf Hf Hf O Hf O O O O O O O Hf Hf O Hf Hf O O O O Hf O O O Hf O O O O Hf O O O O O Hf O O O Hf Hf Hf O Hf O O O Hf Hf O O O O O O O O O O Hf Hf O O O Hf O Ta O O Ba O Ba Ta O O Ba O Ba O Ba O Ba O O O", "tags": "1101110100001111010000111111010101100110101000101111100111111001100000012111212122221221212121112122112121121112211121111222212211221222212111221111111111111111111", "positions_angstrom": [[2.484, 4.797, 14.141], [4.096, 4.718, 9.806], [5.738, 10.232, 6.415], [-0.216, 8.801, 16.887], [9.258, 7.269, 14.882], [4.552, 1.99, 10.322], [6.43, 6.566, 7.644], [1.442, 3.089, 12.307], [1.25, 0.537, 7.528], [0.655, 1.933, 5.408], [3.642, 8.702, 6.854], [6.142, 5.999, 9.165], [8.823, 5.583, 12.007], [4.76, 6.209, 9.966], [10.05, 1.316, 9.206], [3.852, 3.818, 12.157], [0.728, 7.141, 8.044], [2.196, 1.882, 9.579], [9.621, 7.134, 5.498], [8.644, 1.46, 8.383], [10.139, 5.967, 7.802], [3.02, 0.403, 5.735], [5.949, 6.642, 12.834], [1.17, 1.78, 13.291], [7.495, 6.461, 12.371], [8.368, 2.389, 11.859], [9.97, 6.711, 11.748], [2.352, 4.394, 12.61], [0.461, 9.756, 5.303], [5.097, 9.56, 13.609], [0.999, 1.764, 8.565], [4.999, 6.613, 11.506], [2.16, 6.698, 7.392], [0.958, 7.224, 9.636], [8.557, 4.715, 10.645], [4.944, 6.432, 6.929], [1.363, 0.512, 5.912], [7.752, 2.506, 9.266], [-0.585, 10.279, 14.898], [7.773, 0.113, 8.157], [3.508, 0.93, 9.7], [8.379, 9.39, 5.986], [6.222, 3.713, 11.1], [7.14, 9.61, 7.043], [4.124, 10.233, 6.793], [3.674, 7.267, 7.564], [10.148, 2.135, 13.768], [10.28, 2.947, 6.393], [1.004, 6.941, 11.226], [9.812, 10.364, 16.493], [2.354, 9.734, 11.984], [7.745, 3.295, 10.676], [1.901, 5.655, 11.639], [0.056, 8.493, 7.449], [9.87, 8.713, 5.996], [4.65, 3.537, 10.781], [1.26, 0.38, 12.381], [1.506, 8.349, 11.855], [5.486, 5.563, 13.951], [8.313, 0.224, 17.05], [7.6, 2.783, 14.398], [9.252, 5.818, 6.446], [8.962, 2.128, 6.931], [6.039, 10.526, 12.783], [8.792, 2.932, 13.374], [9.746, 4.379, 5.802], [3.961, 7.389, 9.159], [6.796, 8.162, 7.707], [7.65, 5.815, 6.851], [4.055, 0.388, 8.286], [0.745, 3.134, 7.708], [3.113, 10.169, 10.608], [4.457, 6.916, 23.034], [4.439, 4.463, 20.564], [4.443, 0.686, 19.305], [7.978, 5.944, 19.308], [4.456, 3.032, 24.508], [6.175, 8.621, 20.459], [2.706, 4.328, 24.138], [0.956, 0.666, 19.206], [0.957, 3.033, 24.51], [6.208, 9.58, 24.135], [9.707, 0.55, 22.749], [6.206, 3.079, 22.553], [5.851, 8.076, 13.565], [4.459, 8.285, 24.505], [4.456, 0.225, 24.56], [0.976, 1.935, 20.848], [2.705, 3.078, 22.553], [0.992, 5.906, 19.171], [2.707, 9.579, 24.135], [9.715, 7.272, 18.882], [6.204, 4.329, 24.137], [9.695, 3.341, 20.437], [4.434, 9.753, 20.721], [0.951, 7.174, 20.842], [2.707, 0.551, 22.746], [0.998, 4.463, 20.632], [7.955, 6.915, 23.035], [9.71, 8.329, 22.549], [0.594, 0.734, 17.088], [7.906, 1.922, 20.854], [9.707, 9.576, 24.136], [7.946, 4.458, 20.744], [2.708, 5.801, 22.748], [4.816, 6.102, 16.95], [2.794, 9.996, 18.753], [0.956, 6.915, 23.033], [6.221, 7.285, 18.972], [9.68, 4.764, 18.945], [2.737, 2.002, 18.844], [7.957, 8.284, 24.506], [7.956, 0.226, 24.564], [6.225, 3.336, 20.434], [6.087, 10.0, 18.787], [9.649, 2.034, 18.933], [9.708, 3.076, 22.555], [7.986, 0.659, 19.143], [9.736, 8.597, 20.46], [2.708, 3.356, 20.392], [7.892, 9.707, 20.601], [4.458, 1.666, 23.035], [2.708, 8.328, 22.551], [0.956, 5.474, 24.56], [4.456, 5.475, 24.562], [4.445, 5.942, 19.101], [0.957, 1.665, 23.037], [7.958, 3.034, 24.51], [6.275, 4.769, 18.92], [4.464, 1.939, 20.878], [7.953, 5.475, 24.564], [6.205, 5.801, 22.748], [1.054, 9.696, 20.655], [6.21, 8.33, 22.55], [0.956, 8.283, 24.504], [6.209, 0.553, 22.747], [0.958, 0.224, 24.563], [2.726, 8.561, 20.392], [9.706, 4.329, 24.139], [2.682, 4.708, 18.742], [4.448, 7.18, 20.837], [7.996, 7.213, 20.902], [7.959, 1.666, 23.038], [9.704, 5.801, 22.75], [4.05, 5.622, 15.275], [0.693, 5.884, 16.952], [3.19, 7.215, 15.089], [6.39, 8.442, 16.671], [9.193, 4.532, 13.165], [2.314, 9.501, 15.824], [9.727, 6.999, 16.626], [4.216, 3.753, 15.87], [6.181, 2.033, 18.818], [6.839, 3.766, 16.693], [2.716, 7.217, 18.885], [5.042, 2.122, 13.99], [2.243, 1.638, 14.454], [8.759, 9.224, 13.134], [9.739, 10.054, 19.091], [1.682, 3.231, 16.547], [4.916, 10.006, 15.15], [8.053, 6.212, 17.154], [3.517, 9.483, 13.067]]}, "run_times": ["melt and quench of 2 cells with the learned potential PET-MAD, 64 runs (163 atoms): 2,052 to 5,131 s each on 4 vCPUs (AMD EPYC, Intel Xeon).", "r²SCAN relaxation, 128 runs (163 atoms): 124 to 1,197 s each on 16 vCPUs (AMD EPYC, Intel Xeon).", "HSE06 single point, 4 runs (163 atoms): 412 to 1,347 s each on 16 vCPUs (AMD EPYC, Intel Xeon)."]}